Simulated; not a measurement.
{"formula": "Ra2UTiO6", "space_group": "I4/mmm", "property": "relaxed structure and formation energy", "method": {"name": "r²SCAN+U (U = 1 eV on uranium and 1.4 eV on Ti)", "program": "dft", "known_error": "On oxides and halides of Ce and uranium in our tests, it missed measured formation enthalpies by 0.04 eV per atom on average."}, "notes": ["DFT took every step of the relaxation. No distortion of lower symmetry was looked for, except any that an order of spins or orbitals brings, so the crystal may be unstable against one.", "The values with spin–orbit coupling rest on a further run, with no atom moved and the spins started along c. All the others leave it out.", "The hull is built from a list of measured and predicted phases of these elements, in the same method. Most of those were relaxed by a learned potential and then loosely by DFT, which in a few left the potential's cell as it was.", "The energies of the metals with a U, and of O₂, F₂ and Cl₂, each have a shift that is fitted to measured formation enthalpies.", "A label such as O1 counts that element's sites, in the structure's order.", "The formation energy is relative to bcc Ra, uranium's fitted energy, Ti's fitted energy and O₂'s fitted energy.", "Nearly all the compounds of Ra from which the hull is built are copies of like elements' compounds, so a missing competing phase is likelier than usual.", "The moments on uranium are the spins alone, without the orbital moment, which opposes the spin and is usually as large or larger. The real moments on uranium, and their order, may be quite different, or they may vanish.", "Radium and uranium have no stable isotopes, so this crystal is radioactive.", "Its gap is called direct or indirect in the zone of the magnetic cell, which is twice as large as the crystal's primitive cell and folds its bands.", "The formation energy isn't corrected for spin–orbit coupling.", "In our tests on oxides, the gap in r²SCAN with a U missed measured ones by 0.5 eV on average, and was about as often too wide as too narrow.", "With spin–orbit coupling a gap in r²SCAN+U is usually too narrow, so it needn't be nearer the real one than the gap without.", "r²SCAN+U can choose the wrong magnetic order, or give one to a crystal that really has none."], "caution": "Some of these results are doubtful; see the notes after them.", "values": {"formation_energy_eV_per_atom": -3.355, "energy_above_hull_meV_per_atom": 0, "band_gap_eV": 1.38, "gap_is_direct": true, "least_direct_gap_eV": 1.38, "density_g_per_cm3": 8.93, "volume_Å3_per_atom": 15.5, "magnetic_order": "antiferromagnetic", "kind_of_order_is_decided_in_this_method": true, "net_moment_μB_per_formula_unit": 0.0, "band_gap_with_spin_orbit_eV": 1.25, "dimensions_of_bonding": 3, "is_polar": false, "nearest_neighbours_Å": {"Ti–O": 2.0, "U–O": 2.14, "Ra–O": 3.01}, "neighbours": {"Ra": "12 O (8 at 3.01 and 4 at 3.03 Å) [RaO₁₂ cuboctahedron]", "U": "6 O (4 at 2.14 and 2 at 2.21 Å) [UO₆ octahedron]", "Ti": "6 O (2 at 2.00 and 4 at 2.15 Å) [TiO₆ octahedron]", "O1": "1 Ti at 2.00 Å, 1 U at 2.21 Å and 4 Ra at 3.03 Å", "O2": "1 U at 2.14 Å, 1 Ti at 2.15 Å and 4 Ra at 3.01 Å"}, "shortest_distances_of_other_pairs_Å": {"Ra–U": 3.69, "Ra–Ti": 3.69}, "lowest_mixture_of_other_formulas": [{"formula": "Ra2TiO4", "space_group": "P2_1/c", "share_of_atoms": 0.7, "formation_energy_eV_per_atom": -3.202, "structure_is_by_analogy": true}, {"formula": "UO2", "space_group": "Cmce", "share_of_atoms": 0.3, "formation_energy_eV_per_atom": -3.696, "structure_is_from": "our own calculations"}], "energy_above_that_mixture_meV_per_atom": -4}, "structure": {"cell": {"a": 6.063, "c": 8.434}, "sites": [["Ra", "4d", 0, 0.5, 0.25], ["U", "2a", 0, 0, 0], ["Ti", "2b", 0, 0, 0.5], ["O", "4e", 0, 0, 0.2624], ["O", "8h", 0.2498, 0.2498, 0]], "relaxed_in": "r²SCAN+U (U = 1 eV on uranium and 1.4 eV on Ti)", "before_relaxation": {"source": "a guess, made by putting other elements into another crystal's structure, with its cell estimated from like compounds, by learned potentials and a fit to DFT's volumes", "space_group": "Fm-3m", "cell": {"a": 8.472}, "sites": [["Ra", "8c", 0.25, 0.25, 0.25], ["U", "4a", 0, 0, 0], ["Ti", "4b", 0.5, 0.5, 0.5], ["O", "24e", 0.2577, 0, 0]]}}, "notes_on_the_results": {"notes": ["The crystal's relaxation began in space group Fm-3m with 10 atoms in the primitive cell, and didn't keep that symmetry.", "Through its 12 O, Ra shares faces with 6 Ra, 4 U and 4 Ti, and corners with 12 Ra. Through its 6 O, U shares faces with 8 Ra, and corners with 6 Ti. Through its 6 O, Ti shares faces with 8 Ra, and corners with 6 U.", "No other structure of this formula was found to lie lower.", "Occupations of the f and d shells' natural orbitals, out of 1 for each spin, with U = 1.4 eV on Ti and 1 eV on uranium: U, majority 1.00, 0.24, 0.23, 0.19, 0.10, 0.09, 0.08 and minority 0.19, 0.18, 0.15, 0.10, 0.09, 0.08, 0.00; Ti, majority 0.95, 0.25, 0.19, 0.12 × 2 and minority 0.22, 0.19, 0.10 × 2, 0.07. These 5f orbitals are found without spin–orbit coupling, which would mix them, so the real states are combinations of them.", "The electrons with a U may settle in several states, and this is the lowest that a search found in this cell. The orbitals with a U have less symmetry than the starting structure, and the atoms were free to follow. An order of f orbitals can distort a crystal far more here than it really does."]}, "run_times": {"relaxation_and_ground_state": ["r²SCAN+U single point, 18 runs: from 13 s (10 atoms, 4×4×4 k-mesh, spin-polarised) to 1.9 min (20 atoms, 32 k-points, spin-polarised, light settings) on 4 vCPUs (Intel Xeon), summing to 12 min.", "r²SCAN+U search for the lowest filling of the orbitals, 3 runs (spin-polarised, light settings): from 48 s (20 atoms, 8 k-points) to 4.2 min (10 atoms, 16 k-points) on 4 vCPUs (Intel Xeon), summing to 8.3 min.", "r²SCAN+U relaxation, 3 runs (10 atoms): from 56 s (5×5×5 k-mesh, 6 steps) to 5.7 min (5×5×5 k-mesh, spin-polarised, 9 steps) on 4 vCPUs (Intel Xeon), summing to 8.8 min.", "r²SCAN+U relaxation, 4 runs (spin-polarised): from 19 s (10 atoms, 5×5×5 k-mesh, 5 steps) to 1.8 min (10 atoms, 5×5×5 k-mesh, 10 steps) on 16 vCPUs, summing to 4.2 min.", "r²SCAN+U single point with band energies, 3 runs (20 atoms, 108 k-points, spin-polarised): from 40 s (bands at 40 k-points) to 86 s (bands at 60 k-points) on 16 vCPUs (Intel Xeon), summing to 3.1 min.", "r²SCAN+U single point with band energies (20 atoms, 32 k-points, bands at 10 k-points, spin-polarised): 1.7 min on 4 vCPUs (Intel Xeon).", "r²SCAN+U+SOC single point with band energies, 2 runs (20 atoms, 32 k-points): 4.5 min (bands at 10 k-points) and 15 min (with a search for the band edges over many further k-points) on 16 vCPUs.", "Together these used 9.1 vCPU-hours."]}}